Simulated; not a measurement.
{"formula": "La2Pd3Si5", "space_group": "Ibam", "property": "relaxed structure and formation energy", "method": {"name": "r²SCAN", "program": "dft", "known_error": "On alloys and other crystals with few anions or none in our tests, it missed measured formation enthalpies by 0.05 eV per atom and volumes by 1.5% on average. Its competing phases and elements may have used any of our builds. Put on one zero, their energies agreed within 0.13 meV per atom in nine of ten, but about one magnetic run in fifty ended in another state."}, "notes": ["A learned potential took the relaxation's first steps, and DFT finished it. No distortion of lower symmetry was looked for, except any that an order of spins or orbitals brings, so the crystal may be unstable against one.", "The hull is built from a list of measured and predicted phases of these elements, in the same method. Most of those were relaxed by a learned potential and then loosely by DFT, which in a few left the potential's cell as it was.", "In our tests the cohesive energies of 22 transition metals missed by 0.4 eV per atom on average, and a compound carries its elements' errors in proportion.", "The states at the Fermi level are averaged over about 0.1 eV.", "A label such as Pd1 counts that element's sites, in the structure's order.", "The formation energy is relative to double hcp La, fcc Pd (ferromagnetic in r²SCAN, unlike the real metal; the moments lower that metal by about 10 meV per Pd atom) and diamond Si.", "Our list of phases has no other structure of this formula, so none was compared."], "values": {"formation_energy_eV_per_atom": -0.872, "energy_above_hull_meV_per_atom": 0, "cohesive_energy_eV_per_atom": 5.22, "band_gap_eV": 0.0, "states_at_fermi_level_per_eV_per_atom": 0.26, "unenhanced_sommerfeld_coefficient_mJ_per_K2_per_mol_of_atoms": 0.61, "density_g_per_cm3": 6.77, "volume_Å3_per_atom": 18.1, "magnetic_order": "none", "dimensions_of_bonding": 3, "is_polar": false, "nearest_neighbours_Å": {"Pd–Si": 2.47, "La–Si": 3.14}, "neighbours": {"La": "10 Si at 3.14 to 3.30 Å and 7 Pd at 3.22 to 3.47 Å", "Pd1": "6 Si (4 at 2.51 and 2 at 2.72 Å), 2 Pd at 3.02 Å and 4 La at 3.42 Å", "Pd2": "5 Si (2 at 2.47 and 3 at 2.48 Å) and 5 La at 3.22 to 3.47 Å", "Si1": "4 Pd at 2.48 Å, 2 Si at 3.02 Å and 4 La at 3.19 Å", "Si2": "3 Pd (2 at 2.47 and 1 at 2.72 Å), 2 Si at 2.49 Å and 4 La (2 at 3.28 and 2 at 3.30 Å) [3 more Si at 3.02 to 3.24 Å]", "Si3": "3 Pd (1 at 2.48 and 2 at 2.51 Å), 2 Si at 2.49 Å and 4 La (1 at 3.14, 1 at 3.19 and 2 at 3.25 Å)"}, "lowest_mixture_of_other_formulas": [{"formula": "LaPd2Si2", "space_group": "I4/mmm", "share_of_atoms": 0.5, "formation_energy_eV_per_atom": -0.958, "structure_is_from": "the Materials Project"}, {"formula": "LaPdSi3", "space_group": "I4mm", "share_of_atoms": 0.5, "formation_energy_eV_per_atom": -0.726, "structure_is_from": "OQMD"}], "energy_above_that_mixture_meV_per_atom": -30}, "structure": {"cell": {"a": 10.054, "b": 11.923, "c": 6.04}, "sites": [["La", "8j", 0.2355, 0.3725, 0], ["Pd", "4a", 0, 0, 0.25], ["Pd", "8j", 0.1092, 0.6365, 0], ["Si", "4b", 0.5, 0, 0.25], ["Si", "8g", 0, 0.2279, 0.25], ["Si", "8j", 0.1449, 0.1159, 0]], "relaxed_in": "r²SCAN", "before_relaxation": {"source": "a calculated one from the Alexandria database", "space_group": "Ibam", "cell": {"a": 10.087, "b": 11.935, "c": 6.062}, "sites": [["La", "8j", 0.2344, 0.3722, 0], ["Pd", "4a", 0, 0, 0.25], ["Pd", "8j", 0.1092, 0.6369, 0], ["Si", "4b", 0.5, 0, 0.25], ["Si", "8g", 0, 0.227, 0.25], ["Si", "8j", 0.1468, 0.1154, 0]]}}, "notes_on_the_results": {"notes": ["The relaxed crystal is itself among the listed phases, one built by analogy with a form of Ce₂Pd₃Si₅.", "No lower state came from starting with parallel spins.", "Its electrons could fill whole bands, but these overlap the next by at least 0.72 eV."]}, "run_times": {"relaxation_and_ground_state": ["The learned potential PET-MAD, first guess at the structure, which DFT may not use (20 atoms): 10 s on 4 vCPUs (Intel Xeon).", "r²SCAN single point, 2 runs (20 atoms): 16 s (96 k-points, light settings) and 23 s (32 k-points, spin-polarised) on 4 vCPUs (AMD EPYC).", "r²SCAN single point, 3 runs (20 atoms): from 9 s (96 k-points, spin-polarised, light settings) to 16 s (288 k-points) on 16 vCPUs (AMD EPYC), summing to 36 s.", "r²SCAN relaxation (20 atoms, 96 k-points, 5 steps): 13 s on 16 vCPUs (AMD EPYC).", "r²SCAN single point with band energies (20 atoms, 144 k-points, bands at 122 k-points): 20 s on 16 vCPUs (AMD EPYC).", "Together these used 22 vCPU-minutes."]}}